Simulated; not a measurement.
{"formula": "Ba2SiSe5", "space_group": "Cm", "property": "Pockels effect", "method": {"name": "r²SCAN perturbation theory for χ⁽²⁾, the Raman tensors and the Born charges, and r²SCAN+rVV10 finite displacements for the vibrations at Γ, in a clamped cell at 0 K and at low optical frequency", "program": "The DFT code, with our own scripts for combining those by Veithen, Gonze and Ghosez's formula", "known_error": "In our tests on three crystals whose gaps in r²SCAN are under 1.5 eV, CdSe's r was 0.9 times the measured one, GaAs's 1.4 times, and CuCl's had the wrong sign."}, "notes": ["r is in Voigt's notation, with x along a, y along b and z normal to both. Symmetry gives the entries that aren't listed, and all change sign in the inverted crystal.", "Each largest value is over all polarisations of the light and directions of the field. The field's sense, which isn't given, is the one that makes r positive, and its parts' signs follow that.", "A field E changes the refractive index n by −n³rE/2.", "The electrons' and the ions' parts are given for the six largest entries only.", "The remaining notes are on the crystal's structure and ground state.", "The gap in r²SCAN+rVV10 is typically 20 to 30% too narrow, by our tests."], "structure": {"cell": {"a": 8.641, "b": 10.476, "c": 7.072, "beta": 130.83}, "sites": [["Ba", "4b", 0, 0.2386, 0], ["Si", "2a", 0.1304, 0, 0.6521], ["Se", "2a", 0.3118, 0, 0.0674], ["Se", "2a", 0.3474, 0, 0.5579], ["Se", "2a", 0.6891, 0, 0.9431], ["Se", "4b", 0.4771, 0.3085, 0.5077]], "relaxed_in": "r²SCAN+rVV10", "starting_structure": "a calculated one from the Alexandria database"}, "values": {"largest_r_pm_per_V": 10.1, "largest_n3r_pm_per_V": 143, "largest_n3r_over_the_permittivity_along_the_field_pm_per_V": 9.88, "of_the_largest_r": {"light_polarised": "at θ = 9° from z and φ = 0° from x", "field": "at θ = 2° from z and φ = 0° from x", "electrons_part_pm_per_V": 4.9, "ions_part_pm_per_V": 5.21, "clamped_permittivity_along_the_field": 14.5, "vibrations_that_give_most": [{"frequency_cm-1": 48, "part_pm_per_V": 1.97, "kinetic_energy": "49% on Ba and 49% on Se"}, {"frequency_cm-1": 65, "part_pm_per_V": 1.5, "kinetic_energy": "51% on Ba and 45% on Se"}, {"frequency_cm-1": 118, "part_pm_per_V": 0.74, "kinetic_energy": "91% on Se"}]}, "r_pm_per_V": {"r33": -9.8, "r11": 4.81, "r21": 4.0, "r62": 3.85, "r13": 2.47, "r42": -2.06, "r53": -1.98, "r51": 1.14, "r31": -0.85, "r23": -0.76}, "electrons_parts_pm_per_V": {"r33": -4.75, "r11": 2.31, "r21": 2.82, "r62": 2.95, "r13": 1.37, "r42": 0.09}, "ions_parts_pm_per_V": {"r33": -5.05, "r11": 2.51, "r21": 1.18, "r62": 0.91, "r13": 1.1, "r42": -2.15}, "refractive_indices_for_light_polarised": {"at θ = 69° from z and φ = 180° from x": 2.313, "along b": 2.38, "at θ = 21° from z and φ = 0° from x": 2.42}}, "ground_state": {"method": "r²SCAN+rVV10", "program": "dft", "energy_above_hull_meV_per_atom": 88, "magnetic_order": "none"}, "notes_on_the_results": {"notes": ["The electrons' response keeps r²SCAN's own gap, which is about 1.2 eV on its k-mesh, though a mesh can miss the band edges. The cell is clamped, as above its acoustic resonances, so the part that a piezoelectric strain adds is left out.", "The product n³r is largest for about the same light and field as r.", "The ratio of n³r to the clamped permittivity along the field is largest for about the same light and field as r."]}, "run_times": {"this_property": ["r²SCAN DFPT Raman tensors and χ⁽²⁾ with their ground state (8 atoms, 4×4×4 k-mesh, 5×5×5 k-mesh for the density and further k-points of its own for the field's response): 7.0 min on 16 vCPUs (Intel Xeon).", "r²SCAN+rVV10 finite-difference Γ-point phonons with their ground state (8 atoms, 90 k-points): 3.2 min on 16 vCPUs (Intel Xeon).", "r²SCAN DFPT permittivity and Born charges with their ground state (8 atoms, 90 k-points, further k-points of its own for the field's response): 50 s on 16 vCPUs (Intel Xeon).", "Together these used 3.0 vCPU-hours."]}}